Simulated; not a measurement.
{"formula": "AgGaS2", "space_group": "I-42d", "property": "the band gap in LAK, TASK, mTASK or HLE17, semilocal stand-ins for a hybrid", "method": {"name": "a meta-GGA made for gaps, starting from the crystal as relaxed in r²SCAN", "program": "VASP 6.6.1", "settings": {"functional": "mTASK"}, "run_in": "mTASK", "in_general": "Each meta-GGA is self-consistent on the ground state's structure and magnetic order, without spin–orbit coupling. In our tests against measured gaps, mean errors for s–p semiconductors and wide-gap insulators were: TASK +0.1 and −0.5 eV, mTASK +0.4 and +0.5, LAK −0.2 and −2.4, HLE17 −0.3 and −1.7, and r²SCAN −0.6 and −2.5. All were low for oxides with empty d shells, and TASK averaged −0.7 in oxides and fluorides. VASP gives the levels, and our own scripts find the band edges. Any check in GPAW calls Libxc through a wrapper of our own for LAK and HLE17, and makes some of its PAW files afresh."}, "values": {"band_gap_in_mTASK_in_eV": 2.58, "excess_of_the_least_direct_gap_over_the_band_gap_in_mTASK_in_eV": 0}, "structure": {"cell": {"a": 5.758, "c": 10.384}, "sites": [["Ag", "4a", 0, 0, 0], ["Ga", "4b", 0, 0, 0.5], ["S", "8d", 0.2894, 0.25, 0.125]], "relaxed_in": "r²SCAN", "starting_structure": "a measured one from the Crystallography Open Database"}, "notes_on_the_results": {"notes": ["Band gap in mTASK, by VASP, on the structure that r²SCAN gave: 2.58 eV, direct, at Γ.", "Band gap in r²SCAN itself, by our DFT code in the ground state: 1.57 eV, direct, at Γ."]}, "run_times": {"this_calculation": ["VASP, mTASK ground state and band-edge search (8 atoms, 75 k-points): 2.2 min on 16 vCPUs (AMD EPYC)."]}}